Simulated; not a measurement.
{"formula": "Sc2S2.25Se0.75", "space_group": "Fddd", "property": "random alloy", "of": {"alloy": "Sc2(S1-xSex)3", "x": 0.25}, "method": {"name": "r²SCAN on a special quasirandom cell of 100 atoms, at 0 K and without the entropy of mixing; the gap is HSE06's without spin–orbit coupling, self-consistent on one k-point, plus what a dense mesh adds in the end members, and with degenerate band edges averaged", "program": "The DFT code, and icet 4.0 for the arrangement", "known_error": "In our tests on 150 semiconductors to which it gave 1 to 4 eV, HSE06 missed the measured gap by 0.3 eV on average, and was up to about 1 eV too narrow in ionic ones; in 15 alloys, mostly of tetrahedral semiconductors, its bowing was 0.2 eV off on average."}, "notes": ["The distances are means over each shared site's 4 nearest atoms.", "Se is spread evenly over 2 kinds of site, though real atoms may prefer one.", "Coordinates of k are in the reciprocal axes of the conventional cell."], "caution": "Some of these results are doubtful; see the notes after them.", "values": {"band_gap_eV": 1.79, "band_gap_with_spin_orbit_eV": 1.72, "gap_type": null, "valence_top_at": "Γ", "conduction_bottom_at": "zone-boundary point k = (0, 1, 0)", "least_direct_gap_eV": 1.81, "bowing_at_this_x_eV": 0.37, "bowing_with_spin_orbit_eV": 0.44, "end_members_gaps_in_this_structure_eV": {"Sc2S3": 1.99, "Sc2Se3": 1.46}, "mixing_energy_meV_per_atom": 5.2, "interaction_parameter_eV_per_shared_site": 0.046, "formation_energy_eV_per_atom": -2.135, "density_g_per_cm3": 3.33, "volume_Å3_per_atom": 22.05, "volume_above_vegards_law_percent": 0.0, "mean_nearest_neighbour_distances_Å": {"Sc–S": 2.59, "Sc–Se": 2.68}}, "structure": {"origin_choice": 2, "cell": {"a": 7.491, "b": 10.537, "c": 22.352}, "sites": [["Sc", "16g", 0.125, 0.125, 0.0416], ["Sc", "16g", 0.125, 0.125, 0.3771], [{"S": 0.75, "Se": 0.25}, "16e", 0.3666, 0.125, 0.125], [{"S": 0.75, "Se": 0.25}, "32h", 0.1173, 0.3706, 0.2058]], "relaxed_in": "r²SCAN", "starting_structure": "one between the relaxed Sc2S3 and Sc2Se3, both begun in the structure of Sc2S3, which is a calculated one from the Materials Project"}, "ground_state": {"method": "r²SCAN", "program": "dft", "energy_above_hull_meV_per_atom": 5}, "notes_on_the_results": {"notes": ["The direct and indirect gaps are too close to tell which is the smaller.", "The gap with spin–orbit coupling is HSE06's, less the 0.07 eV that the coupling takes from r²SCAN's gap in this cell.", "The structure is the supercell's average, in Sc2S3's symmetry, and the atoms lie up to 0.15 Å from its sites. A learned potential took the relaxation's first steps, and DFT finished it.", "The formation energy is relative to hcp Sc (ferromagnetic in r²SCAN, unlike the real metal; the moments lower that metal by about 40 meV per Sc atom), orthorhombic S₈ and trigonal Se."]}, "run_times": {"this_property": ["r²SCAN single point, 2 runs (20 atoms): 14 s (24 k-points, spin-polarised) and 22 s (96 k-points) on 16 vCPUs (Intel Xeon).", "r²SCAN relaxation (20 atoms, 24 k-points, 4 steps): 23 s on 16 vCPUs (Intel Xeon).", "r²SCAN single point with band energies, 2 runs (20 atoms, 24 k-points): 12 s (bands at 18 k-points) and 27 s (bands at 53 k-points) on 16 vCPUs (Intel Xeon).", "r²SCAN single point with band energies (20 atoms, 24 k-points, bands at 10 k-points): 25 s on 4 vCPUs (Intel Xeon).", "The learned potential PET-MAD, first guess at the structure, which DFT may not use (20 atoms): 12 s on 4 vCPUs (AMD EPYC).", "r²SCAN single point, 3 runs (20 atoms): from 23 s (40 k-points) to 40 s (25 k-points, spin-polarised) on 4 vCPUs (Intel Xeon), summing to 99 s.", "r²SCAN single point, 2 runs (20 atoms, 96 k-points): 15 to 22 s each on 16 vCPUs (Intel Xeon).", "r²SCAN relaxation, 2 runs (5 steps): 25 s (20 atoms, 48 k-points) and 2.2 min (100 atoms, 2×2×2 k-mesh) on 16 vCPUs (Intel Xeon).", "r²SCAN single point with band energies, 2 runs: 26 s (20 atoms, 48 k-points, bands at 54 k-points) and 28 s (100 atoms, 1 k-point, bands at 2 k-points) on 16 vCPUs (Intel Xeon).", "r²SCAN single point with band energies, 3 runs (20 atoms): from 9 s (5 k-points, bands at 2 k-points) to 33 s (48 k-points, bands at 8 k-points) on 4 vCPUs (Intel Xeon), summing to 56 s.", "The learned potential PET-MAD, relaxations of the shaken end members, with the choice of their supercell (100 atoms): 41 s on 4 vCPUs (AMD EPYC).", "HSE06 single point with band energies, 2 runs (20 atoms, bands at 2 k-points): 34 s (48 k-points) and 45 s (32 k-points) on 32 vCPUs (Intel Xeon).", "HSE06 single point with band energies, 2 runs (20 atoms, 5 k-points, bands at 2 k-points): 60 s to 2.3 min each on 16 vCPUs (Intel Xeon).", "icet and the learned potential PET-MAD, search for a special quasirandom structure, and its relaxation to start DFT from (100 atoms): 41 s on 4 vCPUs (AMD EPYC).", "r²SCAN+SOC single point with band energies, 2 runs (20 atoms, 5 k-points, bands at 2 k-points): 24 to 40 s each on 4 vCPUs (Intel Xeon).", "r²SCAN+SOC single point with band energies (100 atoms, 1 k-point, bands at 2 k-points): 2.2 min on 16 vCPUs (Intel Xeon).", "HSE06 single point with unfolded bands (100 atoms, 1 k-point, bands at 2 k-points): 28 min on 32 vCPUs (Intel Xeon).", "Together these used 19 vCPU-hours.", "Its runs, timed or not, include those on its pure end members."]}}